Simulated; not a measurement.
{"formula": "YZrPb", "space_group": "P4/nmm", "property": "plasma frequency and Fermi velocity", "method": {"name": "r²SCAN", "program": "The DFT code and BoltzTraP2 26.3.1", "known_error": "In our tests on 28 metals, its plasma frequencies missed the measured ones by 13% in the median and were mostly too high, most of all in the magnets Fe and FeSn, at 1.7 and 2.6 times the measured."}, "notes": ["BoltzTraP2 interpolated the bands from 504 irreducible k-points. The sums over the Fermi surface are at 300 K, without spin–orbit coupling, averaged over magnetic domains. The plasma frequency is Drude's, unscreened. All electrons are taken to have one mean free path λ, which isn't calculated. Correlations that make electrons heavier are left out.", "These are the figures of the magnetic order that is given, and can change much with that order."], "caution": "The crystal's structure or ground state is in some doubt; see the notes after the results.", "values": {"plasma_frequency_eV": 1.84, "rms_fermi_velocity_1e5_m_per_s": 2.36, "resistivity_times_mean_free_path_1e-16_ohm_m2": 38.6, "lowest_plasma_frequency_eV": 1.14, "highest_plasma_frequency_eV": 2.11, "resistivity_times_mean_free_path_along_best_axis_1e-16_ohm_m2": 30.4, "resistivity_times_mean_free_path_along_worst_axis_1e-16_ohm_m2": 83.2}, "structure": {"origin_choice": 2, "cell": {"a": 4.404, "c": 8.327}, "sites": [["Y", "2c", 0.25, 0.25, 0.3372], ["Zr", "2a", 0.75, 0.25, 0], ["Pb", "2c", 0.25, 0.25, 0.7281]], "relaxed_in": "r²SCAN", "starting_structure": "a calculated one from the Open Quantum Materials Database"}, "ground_state": {"method": "r²SCAN", "program": "dft", "energy_above_hull_meV_per_atom": 0, "magnetic_order": "antiferromagnetic", "kind_of_order_is_decided_in_this_method": false}, "notes_on_the_results": {"notes": ["The plasma frequency is 2.11 eV in the ab plane and 1.14 along c, with a root mean square of 1.84. On their own k-mesh, these sums have 0.63 states per eV and atom at the Fermi level.", "The resistivity times λ is 30.4 × 10⁻¹⁶ Ω m² in the ab plane and 83.2 along c, with a harmonic mean of 38.6.", "The remaining notes are on the crystal's structure and ground state.", "The magnetic order is undecided, since the lowest states are too close to rank with confidence. Only some starts reach its moments, and DFT often gives such a metal moments that the real one lacks, so this one's may not be real.", "In its magnetic order, a distortion strains the crystal by up to 0.3%, which is averaged out in the structure that is given."]}, "run_times": {"this_property": ["r²SCAN single point with band energies, 5 runs (12 atoms, 256 k-points, spin-polarised): from 21 s (bands at 72 k-points) to 62 s (bands at 504 k-points) on 16 vCPUs (AMD EPYC), summing to 3.3 min.", "BoltzTraP2, band interpolation and Boltzmann transport, 3 runs (12 atoms, 16 bands): from 4 s (72 irreducible k-points) to 6 s (504 irreducible k-points) on 4 vCPUs (AMD EPYC), summing to 15 s.", "Together these used 54 vCPU-minutes."]}}